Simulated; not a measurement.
{"formula": "SrIn6", "space_group": "P4/nbm", "property": "Bader charges", "method": {"name": "r²SCAN, with Bader's analysis of the density", "program": "our DFT code", "known_error": "In our tests on over 100 crystals, our DFT code's and VASP's mean charges of an element differed by 0.01 e in the median, and by about 0.3 e at most, in perchlorates, where our DFT code's match a calculation with all the electrons."}, "notes": ["Sites are numbered by element in the order of the structure's list, and are given only where an element's atoms differ by 0.05 e or more.", "A Bader charge is not an oxidation state: in a salt it's usually smaller, and in an alloy it also counts how the atoms share the space.", "Our own script averages the atoms' charges, and gives any maximum of the density on a bond between two like atoms of a non-metal or metalloid to those atoms.", "Electrons between the atoms, as in an electride, count as an atom's unless the density has a maximum there."], "values": {"mean_charges_e": {"Sr": 1.37, "In": -0.23}, "charges_of_unlike_sites_e": {"In1": -0.5, "In2": -0.09}, "mean_basin_volumes_Å3": {"Sr": 21.8, "In": 29.4}}, "structure": {"origin_choice": 2, "cell": {"a": 6.746, "c": 8.718}, "sites": [["Sr", "2c", 0.75, 0.25, 0], ["In", "4g", 0.25, 0.25, 0.163], ["In", "8m", 0.0698, 0.9302, 0.3534]], "relaxed_in": "r²SCAN", "starting_structure": "a calculated one from the Alexandria database"}, "ground_state": {"method": "r²SCAN", "program": "our DFT code", "energy_above_hull_meV_per_atom": 0, "magnetic_order": "none"}, "run_times": {"this_property": ["Our DFT code, r²SCAN single point with Bader charges (14 atoms, 216 k-points): 41 s on 4 vCPUs (AMD EPYC)."]}}